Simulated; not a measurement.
{"formula": "La4SbAs2Se", "space_group": "P2/m", "property": "relaxed structure and formation energy", "method": {"name": "r²SCAN+rVV10", "program": "dft"}, "notes": ["A learned potential took the relaxation's first steps, and DFT finished it. No distortion of lower symmetry was looked for, except any that an order of spins or orbitals brings, so the crystal may be unstable against one.", "The values with spin–orbit coupling rest on a further run, with no atom moved. All the others leave it out.", "The hull is built from a list of measured and predicted phases of these elements, in the same method. Most of those were relaxed by a learned potential and then loosely by DFT, which in a few left the potential's cell as it was.", "The states at the Fermi level are averaged over about 0.1 eV.", "A label such as La1 counts that element's sites, in the structure's order.", "The formation energy is relative to double hcp La, rhombohedral Sb, grey As and trigonal Se.", "Our list of phases has no other structure of this formula, so none was compared."], "values": {"formation_energy_eV_per_atom": -1.891, "energy_above_hull_meV_per_atom": 16, "cohesive_energy_eV_per_atom": 5.46, "band_gap_eV": 0.0, "states_at_fermi_level_per_eV_per_atom": 0.28, "unenhanced_sommerfeld_coefficient_mJ_per_K2_per_mol_of_atoms": 0.67, "density_g_per_cm3": 6.18, "volume_Å3_per_atom": 30.44, "magnetic_order": "none", "formation_energy_with_spin_orbit_eV_per_atom": -1.894, "band_gap_with_spin_orbit_eV": 0.0, "states_at_fermi_level_with_spin_orbit_per_eV_per_atom": 0.28, "dimensions_of_bonding": 3, "is_polar": false, "nearest_neighbours_Å": {"La–As": 3.06, "La–Se": 3.15, "La–Sb": 3.18}, "neighbours": {"La1": "3 As (1 at 3.06 and 2 at 3.08 Å), 2 Se at 3.17 Å and 1 Sb at 3.18 Å", "La2": "3 As (2 at 3.06 and 1 at 3.09 Å), 1 Se at 3.15 Å and 2 Sb at 3.19 Å [LaAs₃Se, with angles of 91, 92 and 177°]", "Sb": "6 La (2 at 3.18 and 4 at 3.19 Å) [octahedron]", "As1": "6 La (4 at 3.08 and 2 at 3.09 Å)", "As2": "6 La at 3.06 Å", "Se": "6 La (2 at 3.15 and 4 at 3.17 Å)"}, "lowest_mixture_of_other_formulas": [{"formula": "La3As2Se", "space_group": "Immm", "share_of_atoms": 0.75, "formation_energy_eV_per_atom": -2.037, "structure_is_from": "Alexandria"}, {"formula": "LaSb", "space_group": "Fm-3m", "share_of_atoms": 0.25, "formation_energy_eV_per_atom": -1.52, "structure_is_from": "the Materials Project"}], "energy_above_that_mixture_meV_per_atom": 16}, "structure": {"cell": {"a": 7.624, "b": 4.41, "c": 7.675, "beta": 109.31}, "sites": [["La", "2m", 0.2486, 0, 0.7383], ["La", "2n", 0.2577, 0.5, 0.2628], ["Sb", "1a", 0, 0, 0], ["As", "1f", 0, 0.5, 0.5], ["As", "1g", 0.5, 0, 0.5], ["Se", "1e", 0.5, 0.5, 0]], "relaxed_in": "r²SCAN+rVV10", "before_relaxation": {"source": "a calculated one from the Alexandria database", "space_group": "P2/m", "cell": {"a": 7.648, "b": 4.421, "c": 7.688, "beta": 109.35}, "sites": [["La", "2m", 0.2488, 0, 0.7385], ["La", "2n", 0.2578, 0.5, 0.2628], ["Sb", "1a", 0, 0, 0], ["As", "1f", 0, 0.5, 0.5], ["As", "1g", 0.5, 0, 0.5], ["Se", "1e", 0.5, 0.5, 0]]}}, "notes_on_the_results": {"notes": ["Through its 3 As and 2 Se, La1 shares edges with 8 La, and corners with 9 La (La–As/Se–La 92 to 180°). Through its 3 As and 1 Se, La2 shares edges with 5 La, and corners with 10 La (La–As/Se–La 92 to 180°). That count leaves out Sb.", "No lower state came from starting with parallel spins."], "on_the_method": {"known_error": "On compounds with a large volume per atom in our tests, it missed measured formation enthalpies by 0.06 eV per atom and volumes by 1.7% on average. Its competing phases and elements may have used any of our builds. Put on one zero, their energies agreed within 0.13 meV per atom in nine of ten, but about one magnetic run in fifty ended in another state."}}, "run_times": {"relaxation_and_ground_state": ["The learned potential PET-MAD, first guess at the structure, which DFT may not use (8 atoms): 17 s on 4 vCPUs (AMD EPYC).", "r²SCAN+rVV10 single point, 2 runs (8 atoms): 14 s (128 k-points, light settings) and 15 s (36 k-points, spin-polarised) on 4 vCPUs (AMD EPYC).", "r²SCAN+rVV10 single point, 3 runs (8 atoms): from 7 s (128 k-points, spin-polarised, light settings) to 13 s (384 k-points) on 16 vCPUs (AMD EPYC), summing to 29 s.", "r²SCAN+rVV10 relaxation (8 atoms, 144 k-points, 4 steps): 11 s on 16 vCPUs (AMD EPYC).", "r²SCAN+rVV10 single point with band energies (8 atoms, 200 k-points, bands at 265 k-points): 15 s on 16 vCPUs (AMD EPYC).", "r²SCAN+rVV10 single point with density of states (8 atoms, 80 k-points, 640-point k-mesh for the density of states): 11 s on 16 vCPUs (AMD EPYC).", "r²SCAN+rVV10+SOC single point with density of states (8 atoms, 80 k-points, 640-point k-mesh for the density of states): 39 s on 16 vCPUs (AMD EPYC).", "Together these used 31 vCPU-minutes."]}}